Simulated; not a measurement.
{"formula": "Au(BF4)F", "space_group": "P4/n", "property": "band gap and magnetic moments under pressure", "method": {"name": "r²SCAN, from cells of slightly less and more volume with the shape and atoms relaxed, at 0 K", "program": "dft", "known_error": "In our tests of r²SCAN on nine mostly stiff crystals without moments, the gap's dE/d ln V was on average 1.0 eV from the measured one and its dE/dP 7 meV per GPa, though a soft crystal's error per GPa can be many times that, and those tests say nothing of a magnet's slopes."}, "notes": ["The slopes leave out spin–orbit coupling, which can change them.", "The remaining notes are on the crystal's structure and ground state.", "With spin–orbit coupling a gap in r²SCAN is usually too narrow, so it needn't be nearer the real one than the gap without.", "r²SCAN can choose the wrong magnetic order, or give one to a crystal that really has none."], "caution": "Some of these results are doubtful; see the notes after them.", "structure": {"origin_choice": 2, "cell": {"a": 6.693, "c": 4.079}, "sites": [["Au", "2c", 0.25, 0.25, 0.1644], ["B", "2a", 0.25, 0.75, 0], ["F", "2c", 0.25, 0.25, 0.6645], ["F", "8g", 0.1017, 0.6628, 0.8034]], "relaxed_in": "r²SCAN", "starting_structure": "a guess, made by putting other elements into another crystal's structure, and relaxing or resizing it with learned potentials"}, "values": {"gap_slope_with_pressure_meV_per_GPa": null, "gap_slope_with_log_volume_eV": null, "least_direct_gap_slope_with_log_volume_eV": null, "log_moment_slope_with_log_volume": null, "hydrostatic_bulk_modulus_GPa": null}, "ground_state": {"method": "r²SCAN", "program": "dft", "energy_above_hull_meV_per_atom": 34, "band_gap_eV": 0.93, "band_gap_with_spin_orbit_eV": 0.76, "magnetic_order": "antiferromagnetic"}, "notes_on_the_results": {"notes": ["Under pressure the cell has a strain that costs next to nothing, so no slope is given.", "Its elastic constants didn't settle whether the structure is mechanically stable, and these results are for it with its symmetry kept.", "The remaining notes are on the crystal's structure and ground state.", "Without a U, the gap in r²SCAN of a compound with moments on an open d shell can be several times too narrow."]}, "run_times": {"this_property": ["r²SCAN relaxation in a fixed cell, 5 runs (28 atoms, 96 k-points, spin-polarised): from 26 s (5 steps) to 52 s (4 steps) on 16 vCPUs, summing to 3.3 min."]}}